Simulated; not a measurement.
{"pair": "C–Cr", "atomic_numbers": [6, 24], "series": ["Short-range repulsion between C and another atom", "Short-range repulsion between Cr and another atom"], "about": "The energy of two neutral atoms as they're pushed together, over that of the separate atoms in the same method. It sets how an ion scatters and slows in plasma etching, sputtering and implantation. Each value is that of the lowest electronic state found with the nuclei at rest. A real collision can be too fast to stay in that state, and can eject electrons, and in a solid the neighbours change the last few eV.", "method": "All-electron calculations in PySCF, spin-unrestricted, with scalar relativity (spin-free X2C), Gaussian nuclei, density fitting and no spin–orbit coupling. The basis is Dyall's uncontracted all-electron triple-zeta one, to which we added even-tempered diffuse functions, and d and f functions in its gaps. It has no counterpoise correction. Of the functionals, r²SCAN is the main one, and only ωB97M-V has a term for dispersion.", "search": "At each distance r²SCAN searched the spins and the numbers of filled σ, π, δ and φ orbitals, in the like double-zeta basis, with real orbitals and the symmetry C2v. It moved one electron at a time, tried the neighbouring distances' configurations and orbitals, and tried opposite spins on the two atoms. The other methods ranked up to twelve of its configurations within 2 eV of its lowest, in that basis. Its own lowest few and each of theirs were then run in the triple-zeta basis, where each method gives its lowest. They all start from r²SCAN's orbitals, so they can miss a state that it puts higher or lacks, as where Hartree–Fock would part the two spins further, or slide into another of the same symmetry. No solution's stability was tested, so one may be a saddle point, and too high. For each free atom, up to eight within 2 eV were run in every method. A d-block atom was also run from every high-spin filling of its s and d orbitals, and of their hybrids. Under about 100 eV, Hartree–Fock then made a like search of its own for the pair, and gives the lower of its two results. MP2 and CCSD(T) weren't run on that search's states.", "correlated_methods": "CCSD(T) is unrestricted MP2 in the triple-zeta basis, plus the difference between CCSD(T) and MP2 in the double-zeta one, without its highest empty orbitals. For the pair it's the lowest over the configurations that are lowest in r²SCAN, ωB97M-V or MP2. A run with an amplitude over 0.6 has broken down, and isn't counted, for the pair or for an atom. CCSD(T) also needs the same Hartree–Fock determinant in both bases. So under 100 eV it isn't given where a jump in the difference between their MP2 correlation energies suggests otherwise, as at about 0.2% of points. MP2 and CCSD(T) correlate all 30 electrons.", "formulas": "ZBL, Kr–C and Molière aren't calculations of this pair. They're the general screened Coulomb formulas that simulators of sputtering and implantation use, with the last two on Firsov's screening length, as in SDTrimSP's manual (Mutzke et al., report IPP 2019-02).", "numerical_checks": "A sample of 89 pairs was searched again, about twice as widely. Atoms with open d shells are the hardest to search, and there is one such atom in 39 of those pairs, and two in 14. Of the sample's 1845 distances, the second search was over 0.05 eV lower at 5 (at worst by 0.08 eV, for Mg–La at 2.2 Å, or 4% of its energy of 2.11 eV), and the first at 4 (at worst by 0.12 eV, for Br–Zr at 2 Å, or 7.1% of its energy of -1.67 eV). At 24 test geometries of 12 pairs, a much finer grid, exact integrals on the same density, and dropping fewer nearly dependent functions each moved r²SCAN's repulsion by at most 0.004 eV, and at most 0.7%.", "lab_check": "This sort of pair hasn't been checked against measurements, which we have only for pairs of noble gases. Pairs of noble gases missed our check against 26 curves of 14 pairs, which were fitted to the scattering of fast beams between 1954 and 1974, and mostly come from one review (Leonas, Sov. Phys. Usp. 15, 266 (1973)). At the middles of those curves, from 0.4 to 78 eV, r²SCAN's closest approach is off by a mean 5.4% (the mark was 5%, the signed mean is +3.7% and the worst 13%), CCSD(T)'s by 5.4% and the ZBL formula's by 9.7%. In its changes between pairs, of a mean 0.61 Å, r²SCAN is off by 21% (the mark was a third), with the right sign in 219 of the 222 over 0.1 Å.", "free_atoms_in_r²SCAN": {"C": {"spin": 2, "highest_filled_level_eV": -6.57}, "Cr": {"spin": 6, "highest_filled_level_eV": -3.82}}, "energies_eV": [{"distance_Å": 0.1, "r²SCAN": 10411.3, "LDA": 10402.5, "PBE0": 10410.5, "ωB97M-V": 10412.2, "Hartree–Fock": 10420.6, "MP2": 10409.8, "CCSD(T)": 10412.2, "ZBL": 10232.5, "Kr–C": 10520.8, "Molière": 10045.0}, {"distance_Å": 0.125, "r²SCAN": 7285.3, "LDA": 7275.9, "PBE0": 7284.6, "ωB97M-V": 7286.2, "Hartree–Fock": 7295.0, "MP2": 7284.7, "CCSD(T)": 7286.8, "ZBL": 7119.9, "Kr–C": 7332.3, "Molière": 7014.3}, {"distance_Å": 0.15, "r²SCAN": 5341.8, "LDA": 5332.3, "PBE0": 5341.2, "ωB97M-V": 5342.8, "Hartree–Fock": 5351.6, "MP2": 5342.0, "CCSD(T)": 5343.8, "ZBL": 5199.7, "Kr–C": 5371.3, "Molière": 5145.8}, {"distance_Å": 0.2, "r²SCAN": 3100.1, "LDA": 3091.8, "PBE0": 3099.5, "ωB97M-V": 3100.6, "Hartree–Fock": 3107.9, "MP2": 3099.7, "CCSD(T)": 3101.2, "ZBL": 3044.9, "Kr–C": 3179.7, "Molière": 3058.8}, {"distance_Å": 0.25, "r²SCAN": 1922.3, "LDA": 1915.0, "PBE0": 1921.8, "ωB97M-V": 1922.5, "Hartree–Fock": 1928.7, "MP2": 1921.1, "CCSD(T)": 1922.6, "ZBL": 1933.5, "Kr–C": 2050.1, "Molière": 1990.6}, {"distance_Å": 0.3, "r²SCAN": 1261.2, "LDA": 1254.5, "PBE0": 1260.7, "ωB97M-V": 1261.3, "Hartree–Fock": 1267.2, "MP2": 1259.7, "CCSD(T)": 1261.2, "ZBL": 1295.7, "Kr–C": 1397.0, "Molière": 1378.6}, {"distance_Å": 0.35, "r²SCAN": 870.6, "LDA": 864.3, "PBE0": 870.3, "ωB97M-V": 870.8, "Hartree–Fock": 876.7, "MP2": 869.1, "CCSD(T)": 870.7, "ZBL": 903.2, "Kr–C": 989.7, "Molière": 998.8}, {"distance_Å": 0.4, "r²SCAN": 626.5, "LDA": 620.6, "PBE0": 626.1, "ωB97M-V": 626.6, "Hartree–Fock": 632.1, "MP2": 625.0, "CCSD(T)": 626.7, "ZBL": 649.2, "Kr–C": 721.8, "Molière": 748.4}, {"distance_Å": 0.45, "r²SCAN": 462.4, "LDA": 456.9, "PBE0": 462.1, "ωB97M-V": 462.6, "Hartree–Fock": 467.5, "MP2": 461.2, "CCSD(T)": 462.9, "ZBL": 478.4, "Kr–C": 538.5, "Molière": 575.2}, {"distance_Å": 0.5, "r²SCAN": 343.3, "LDA": 338.3, "PBE0": 343.1, "ωB97M-V": 343.5, "Hartree–Fock": 348.1, "MP2": 342.3, "CCSD(T)": 344.0, "ZBL": 359.9, "Kr–C": 409.2, "Molière": 450.8}, {"distance_Å": 0.6, "r²SCAN": 186.4, "LDA": 182.6, "PBE0": 186.2, "ωB97M-V": 186.5, "Hartree–Fock": 191.1, "MP2": 186.0, "CCSD(T)": 187.1, "ZBL": 213.9, "Kr–C": 247.0, "Molière": 288.8}, {"distance_Å": 0.7, "r²SCAN": 101.4, "LDA": 98.02, "PBE0": 101.3, "ωB97M-V": 101.6, "Hartree–Fock": 105.0, "MP2": 101.3, "CCSD(T)": 102.0, "ZBL": 133.8, "Kr–C": 156.2, "Molière": 192.4}, {"distance_Å": 0.8, "r²SCAN": 54.64, "LDA": 51.98, "PBE0": 54.53, "ωB97M-V": 54.7, "Hartree–Fock": 58.13, "MP2": 54.37, "CCSD(T)": 55.12, "ZBL": 86.92, "Kr–C": 102.4, "Molière": 131.5}, {"distance_Å": 0.9, "r²SCAN": 29.33, "LDA": 26.49, "PBE0": 29.17, "ωB97M-V": 28.93, "Hartree–Fock": 33.44, "MP2": 28.4, "CCSD(T)": 29.65, "ZBL": 58.16, "Kr–C": 69.16, "Molière": 91.52}, {"distance_Å": 1.0, "r²SCAN": 15.11, "LDA": 12.41, "PBE0": 14.92, "ωB97M-V": 14.6, "Hartree–Fock": 19.84, "MP2": 14.03, "CCSD(T)": 15.24, "ZBL": 39.83, "Kr–C": 47.81, "Molière": 64.58}, {"distance_Å": 1.1, "r²SCAN": 6.966, "LDA": 4.404, "PBE0": 6.846, "ωB97M-V": 6.496, "Hartree–Fock": 11.93, "MP2": 5.919, "CCSD(T)": 7.072, "ZBL": 27.81, "Kr–C": 33.68, "Molière": 46.07}, {"distance_Å": 1.2, "r²SCAN": 2.199, "LDA": -0.246, "PBE0": 2.19, "ωB97M-V": 1.849, "Hartree–Fock": 7.573, "MP2": 1.237, "CCSD(T)": 2.309, "ZBL": 19.74, "Kr–C": 24.09, "Molière": 33.14}, {"distance_Å": 1.3, "r²SCAN": -0.551, "LDA": -2.888, "PBE0": -0.434, "ωB97M-V": -0.734, "Hartree–Fock": 5.09, "MP2": -1.255, "CCSD(T)": -0.444, "ZBL": 14.21, "Kr–C": 17.45, "Molière": 24.01}, {"distance_Å": 1.4, "r²SCAN": -2.028, "LDA": -4.223, "PBE0": -1.792, "ωB97M-V": -2.011, "Hartree–Fock": 3.09, "MP2": -2.632, "CCSD(T)": -1.861, "ZBL": 10.36, "Kr–C": 12.77, "Molière": 17.5}], "closest_approach": {"about": "The turning point of a head-on collision with that energy in the centre-of-mass frame, by interpolating each method's energies.", "values": [{"energy_eV": 1, "distance_Å": {"r²SCAN": 1.237, "LDA": 1.167, "PBE0": 1.238, "ωB97M-V": 1.226, "MP2": 1.207, "CCSD(T)": 1.24, "ZBL": 2.273, "Kr–C": 2.297, "Molière": 2.366}, "formulas'_errors_in_%_of_r²SCAN's_distance": {"ZBL": 83.8, "Kr–C": 85.8, "Molière": 91.3}, "of_the_methods_but_Hartree–Fock": {"spread_in_%_of_r²SCAN's_distance": 5.9, "against_ZBL": "all stop the atoms closer together"}}, {"energy_eV": 3, "distance_Å": {"r²SCAN": 1.179, "LDA": 1.125, "PBE0": 1.178, "ωB97M-V": 1.169, "MP2": 1.155, "CCSD(T)": 1.182, "ZBL": 1.832, "Kr–C": 1.896, "Molière": 1.985}, "formulas'_errors_in_%_of_r²SCAN's_distance": {"ZBL": 55.4, "Kr–C": 60.9, "Molière": 68.3}, "of_the_methods_but_Hartree–Fock": {"spread_in_%_of_r²SCAN's_distance": 4.8, "against_ZBL": "all stop the atoms closer together"}}, {"energy_eV": 10, "distance_Å": {"r²SCAN": 1.056, "LDA": 1.025, "PBE0": 1.054, "ωB97M-V": 1.05, "Hartree–Fock": 1.137, "MP2": 1.043, "CCSD(T)": 1.058, "ZBL": 1.412, "Kr–C": 1.48, "Molière": 1.581}, "formulas'_errors_in_%_of_r²SCAN's_distance": {"ZBL": 33.7, "Kr–C": 40.2, "Molière": 49.7}, "of_the_methods_but_Hartree–Fock": {"spread_in_%_of_r²SCAN's_distance": 3.1, "against_ZBL": "all stop the atoms closer together"}}, {"energy_eV": 30, "distance_Å": {"r²SCAN": 0.896, "LDA": 0.882, "PBE0": 0.896, "ωB97M-V": 0.894, "Hartree–Fock": 0.92, "MP2": 0.892, "CCSD(T)": 0.898, "ZBL": 1.079, "Kr–C": 1.134, "Molière": 1.231}, "formulas'_errors_in_%_of_r²SCAN's_distance": {"ZBL": 20.3, "Kr–C": 26.5, "Molière": 37.3}, "of_the_methods_but_Hartree–Fock": {"spread_in_%_of_r²SCAN's_distance": 1.8, "against_ZBL": "all stop the atoms closer together"}}, {"energy_eV": 100, "distance_Å": {"r²SCAN": 0.702, "LDA": 0.697, "PBE0": 0.702, "ωB97M-V": 0.703, "Hartree–Fock": 0.708, "MP2": 0.702, "CCSD(T)": 0.703, "ZBL": 0.767, "Kr–C": 0.806, "Molière": 0.875}, "formulas'_errors_in_%_of_r²SCAN's_distance": {"ZBL": 9.2, "Kr–C": 14.8, "Molière": 24.6}, "of_the_methods_but_Hartree–Fock": {"spread_in_%_of_r²SCAN's_distance": 0.9, "against_ZBL": "all stop the atoms closer together"}}, {"energy_eV": 300, "distance_Å": {"r²SCAN": 0.522, "LDA": 0.52, "PBE0": 0.522, "ωB97M-V": 0.522, "Hartree–Fock": 0.525, "MP2": 0.522, "CCSD(T)": 0.522, "ZBL": 0.534, "Kr–C": 0.56, "Molière": 0.591}, "formulas'_errors_in_%_of_r²SCAN's_distance": {"ZBL": 2.2, "Kr–C": 7.3, "Molière": 13.2}, "of_the_methods_but_Hartree–Fock": {"spread_in_%_of_r²SCAN's_distance": 0.6, "against_ZBL": "all stop the atoms closer together"}}, {"energy_eV": 1000, "distance_Å": {"r²SCAN": 0.3306, "LDA": 0.3297, "PBE0": 0.3305, "ωB97M-V": 0.3306, "Hartree–Fock": 0.3314, "MP2": 0.3304, "CCSD(T)": 0.3306, "ZBL": 0.3354, "Kr–C": 0.3484, "Molière": 0.3498}, "formulas'_errors_in_%_of_r²SCAN's_distance": {"ZBL": 1.5, "Kr–C": 5.4, "Molière": 5.8}, "of_the_methods_but_Hartree–Fock": {"spread_in_%_of_r²SCAN's_distance": 0.3, "against_ZBL": "all stop the atoms closer together"}}, {"energy_eV": 3000, "distance_Å": {"r²SCAN": 0.2033, "LDA": 0.203, "PBE0": 0.2032, "ωB97M-V": 0.2033, "Hartree–Fock": 0.2035, "MP2": 0.2033, "CCSD(T)": 0.2033, "ZBL": 0.2015, "Kr–C": 0.2062, "Molière": 0.2021}, "formulas'_errors_in_%_of_r²SCAN's_distance": {"ZBL": -0.9, "Kr–C": 1.4, "Molière": -0.6}, "of_the_methods_but_Hartree–Fock": {"spread_in_%_of_r²SCAN's_distance": 0.2, "against_ZBL": "all stop the atoms farther apart"}}]}, "momentum_transfer_cross_section": {"about": "The classical scattering integral of 1 − cos θ over the impact area, at that energy in the centre-of-mass frame, by our own quadrature. A calculated curve counts only where it's positive, so the pair's attraction is left out. The nuclear stopping is the energy that the moving atom loses to one at rest, integrated over the impact area, and so is that area times half its loss in a head-on collision. It's for the elements' mean masses, and leaves out electronic stopping.", "values": [{"energy_eV": 100, "area_Å²": {"r²SCAN": 1.83, "LDA": 1.8, "PBE0": 1.83, "ωB97M-V": 1.83, "MP2": 1.83, "CCSD(T)": 1.84, "ZBL": 2.31, "Kr–C": 2.56, "Molière": 3.04}, "formulas'_errors_in_%_of_r²SCAN's_area": {"ZBL": 26.1, "Kr–C": 39.6, "Molière": 65.7}, "nuclear_stopping": {"C on Cr": {"energy_in_the_laboratory_eV": 123, "eV_Å²": {"r²SCAN": 68.8, "ZBL": 86.7}}, "Cr on C": {"energy_in_the_laboratory_eV": 533, "eV_Å²": {"r²SCAN": 298.0, "ZBL": 375.0}}}}, {"energy_eV": 300, "area_Å²": {"r²SCAN": 1.07, "LDA": 1.06, "PBE0": 1.07, "ωB97M-V": 1.08, "MP2": 1.07, "CCSD(T)": 1.08, "ZBL": 1.17, "Kr–C": 1.29, "Molière": 1.49}, "formulas'_errors_in_%_of_r²SCAN's_area": {"ZBL": 9.0, "Kr–C": 20.4, "Molière": 38.7}, "nuclear_stopping": {"C on Cr": {"energy_in_the_laboratory_eV": 369, "eV_Å²": {"r²SCAN": 121.0, "ZBL": 132.0}}, "Cr on C": {"energy_in_the_laboratory_eV": 1599, "eV_Å²": {"r²SCAN": 524.0, "ZBL": 571.0}}}}, {"energy_eV": 1000, "area_Å²": {"r²SCAN": 0.483, "LDA": 0.48, "PBE0": 0.483, "ωB97M-V": 0.483, "MP2": 0.482, "CCSD(T)": 0.483, "ZBL": 0.493, "Kr–C": 0.539, "Molière": 0.57}, "formulas'_errors_in_%_of_r²SCAN's_area": {"ZBL": 2.2, "Kr–C": 11.6, "Molière": 18.0}, "nuclear_stopping": {"C on Cr": {"energy_in_the_laboratory_eV": 1231, "eV_Å²": {"r²SCAN": 181.0, "ZBL": 185.0}}, "Cr on C": {"energy_in_the_laboratory_eV": 5329, "eV_Å²": {"r²SCAN": 785.0, "ZBL": 802.0}}}}, {"energy_eV": 3000, "area_Å²": {"r²SCAN": 0.194, "LDA": 0.194, "PBE0": 0.194, "ωB97M-V": 0.194, "MP2": 0.194, "CCSD(T)": 0.194, "ZBL": 0.195, "Kr–C": 0.207, "Molière": 0.205}, "formulas'_errors_in_%_of_r²SCAN's_area": {"ZBL": 0.3, "Kr–C": 6.8, "Molière": 5.3}, "nuclear_stopping": {"C on Cr": {"energy_in_the_laboratory_eV": 3693, "eV_Å²": {"r²SCAN": 219.0, "ZBL": 219.0}}, "Cr on C": {"energy_in_the_laboratory_eV": 15987, "eV_Å²": {"r²SCAN": 947.0, "ZBL": 950.0}}}}]}, "electronic_states": {"about": "In r²SCAN. The screening is the energy as a share of the bare nuclei's repulsion. The spin is the excess of electrons with one spin over those with the other, or 2S. Where S² is well over S(S + 1), the determinant mixes several spin states, and its spin needn't be the true ground state's. Other methods' spins are given where their lowest configuration's differs. A dipole is positive if the second atom's end is. The next configuration's energy is over the lowest's, and is given only where one that was run lies within 1 eV. It has to differ in its numbers of σ, π, δ or φ electrons, or of doubly filled orbitals.", "values": [{"distance_Å": 0.1, "screening": 0.502, "electrons": "14 σ, 12 π, 4 δ", "spin": 0, "S²": 0.0, "highest_filled_level_eV": -4.9, "dipole_D": 3.59, "starts_tried": 5}, {"distance_Å": 0.125, "screening": 0.439, "electrons": "14 σ, 12 π, 4 δ", "spin": 0, "S²": 0.0, "highest_filled_level_eV": -5.0, "dipole_D": 3.58, "starts_tried": 5}, {"distance_Å": 0.15, "screening": 0.386, "electrons": "14 σ, 12 π, 4 δ", "spin": 0, "S²": 0.0, "highest_filled_level_eV": -5.1, "dipole_D": 3.46, "starts_tried": 5}, {"distance_Å": 0.2, "screening": 0.299, "electrons": "14 σ, 12 π, 4 δ", "spin": 0, "S²": 0.0, "highest_filled_level_eV": -5.22, "dipole_D": 3.11, "starts_tried": 5}, {"distance_Å": 0.25, "screening": 0.232, "electrons": "14 σ, 12 π, 4 δ", "spin": 0, "S²": 0.0, "highest_filled_level_eV": -5.3, "dipole_D": 2.68, "starts_tried": 5}, {"distance_Å": 0.3, "screening": 0.182, "electrons": "14 σ, 12 π, 4 δ", "spin": 0, "S²": 0.0, "highest_filled_level_eV": -4.12, "dipole_D": 2.1, "starts_tried": 8}, {"distance_Å": 0.35, "screening": 0.147, "electrons": "14 σ, 12 π, 4 δ", "spin": 0, "S²": 0.0, "highest_filled_level_eV": -2.73, "dipole_D": 1.38, "starts_tried": 13}, {"distance_Å": 0.4, "screening": 0.121, "electrons": "14 σ, 12 π, 4 δ", "spin": 0, "S²": 0.0, "highest_filled_level_eV": -1.67, "dipole_D": 0.77, "spin_in_other_methods": {"Hartree–Fock": 2}, "starts_tried": 13}, {"distance_Å": 0.45, "screening": 0.1, "electrons": "14 σ, 12 π, 4 δ", "spin": 0, "S²": 0.0, "highest_filled_level_eV": -1.03, "dipole_D": 0.48, "spin_in_other_methods": {"Hartree–Fock": 2}, "next_configuration_eV": 0.48, "starts_tried": 13}, {"distance_Å": 0.5, "screening": 0.0828, "electrons": "15 σ, 12 π, 3 δ", "spin": 2, "S²": 2.0, "highest_filled_level_eV": -2.82, "dipole_D": -3.2, "spin_in_other_methods": {"LDA": 0, "ωB97M-V": 0, "MP2": 0, "CCSD(T)": 0}, "next_configuration_eV": 0.2, "starts_tried": 18}, {"distance_Å": 0.6, "screening": 0.0539, "electrons": "15 σ, 12 π, 3 δ", "spin": 2, "S²": 2.0, "highest_filled_level_eV": -2.91, "dipole_D": -3.58, "spin_in_other_methods": {"MP2": 0}, "next_configuration_eV": 0.93, "starts_tried": 18}, {"distance_Å": 0.7, "screening": 0.0342, "electrons": "16 σ, 12 π, 2 δ", "spin": 4, "S²": 6.0, "highest_filled_level_eV": -3.18, "dipole_D": -2.11, "spin_in_other_methods": {"LDA": 2}, "next_configuration_eV": 0.1, "starts_tried": 18}, {"distance_Å": 0.8, "screening": 0.0211, "electrons": "16 σ, 12 π, 2 δ", "spin": 4, "S²": 6.0, "highest_filled_level_eV": -3.35, "dipole_D": -1.8, "spin_in_other_methods": {"LDA": 2}, "next_configuration_eV": 0.23, "starts_tried": 17}, {"distance_Å": 0.9, "screening": 0.0127, "electrons": "16 σ, 12 π, 2 δ", "spin": 2, "S²": 2.25, "highest_filled_level_eV": -2.99, "dipole_D": 0.66, "spin_in_other_methods": {"Hartree–Fock": 4}, "next_configuration_eV": 0.54, "starts_tried": 22}, {"distance_Å": 1.0, "screening": 0.00729, "electrons": "16 σ, 12 π, 2 δ", "spin": 2, "S²": 2.11, "highest_filled_level_eV": -2.67, "dipole_D": 2.33, "next_configuration_eV": 0.71, "starts_tried": 19}, {"distance_Å": 1.1, "screening": 0.0037, "electrons": "16 σ, 12 π, 2 δ", "spin": 2, "S²": 2.09, "highest_filled_level_eV": -2.74, "dipole_D": 3.33, "next_configuration_eV": 0.5, "starts_tried": 20}, {"distance_Å": 1.2, "screening": 0.00127, "electrons": "16 σ, 12 π, 2 δ", "spin": 2, "S²": 2.06, "highest_filled_level_eV": -3.34, "dipole_D": 3.7, "next_configuration_eV": 0.39, "starts_tried": 36}, {"distance_Å": 1.3, "screening": -0.000345, "electrons": "16 σ, 12 π, 2 δ", "spin": 2, "S²": 2.19, "highest_filled_level_eV": -3.4, "dipole_D": 4.71, "spin_in_other_methods": {"Hartree–Fock": 4}, "next_configuration_eV": 0.36, "starts_tried": 42}, {"distance_Å": 1.4, "screening": -0.00137, "electrons": "16 σ, 12 π, 2 δ", "spin": 2, "S²": 2.33, "highest_filled_level_eV": -3.74, "dipole_D": 5.09, "spin_in_other_methods": {"Hartree–Fock": 4, "MP2": 0}, "next_configuration_eV": 0.37, "starts_tried": 41}]}, "convergence_with_the_basis": [{"distance_Å": 0.2, "r²SCAN_eV": {"double_zeta": 3110.4, "triple_zeta": 3100.1, "quadruple_zeta": 3099.6}, "triple_over_quadruple_in_%": 0.0}, {"distance_Å": 0.5, "r²SCAN_eV": {"double_zeta": 349.3, "triple_zeta": 343.3, "quadruple_zeta": 342.9}, "triple_over_quadruple_in_%": 0.1}, {"distance_Å": 0.9, "r²SCAN_eV": {"double_zeta": 30.11, "triple_zeta": 29.33, "quadruple_zeta": 29.26}, "triple_over_quadruple_in_%": 0.2}, {"distance_Å": 1.2, "r²SCAN_eV": {"double_zeta": 2.404, "triple_zeta": 2.199, "quadruple_zeta": 2.174}, "triple_over_quadruple_in_%": 1.2}], "against_VASP": {"about": "How close VASP's PAW files can come. These are other runs than those above: r²SCAN without spin and with Fermi smearing of 0.3 eV, for the pair and its atoms, so that both codes treat spin and occupations alike. The values are free energies. VASP had its PBE-made files, a cubic box of 11 Å and the stated cutoff. Its error is against PySCF with all electrons, and includes those of its frozen cores, its overlapping spheres, its cutoff and its box, and that of PySCF's basis. The box's reached 3.5% in tests with Cs, at 3 eV. VASP's error is given as a percentage only where the all-electron repulsion is over 3 eV. A null is a run that didn't converge or finish, as VASP's may not where its spheres overlap far.", "values": [{"distance_Å": 0.6, "all_electrons_eV": 180.8, "VASP_eV": {"C and Cr at 400 eV": 128.7, "C and Cr_pv at 400 eV": 200.0, "C_h_GW and Cr_sv_GW at 900 eV": 165.4}, "error_in_%": {"C and Cr at 400 eV": -28.8, "C and Cr_pv at 400 eV": 10.6, "C_h_GW and Cr_sv_GW at 900 eV": -8.5}}, {"distance_Å": 0.7, "all_electrons_eV": 96.27, "VASP_eV": {"C and Cr at 400 eV": 77.97, "C and Cr_pv at 400 eV": 111.6, "C_h_GW and Cr_sv_GW at 900 eV": 86.44}, "error_in_%": {"C and Cr at 400 eV": -19.0, "C and Cr_pv at 400 eV": 15.9, "C_h_GW and Cr_sv_GW at 900 eV": -10.2}}, {"distance_Å": 0.8, "all_electrons_eV": 50.12, "VASP_eV": {"C and Cr at 400 eV": 45.91, "C and Cr_pv at 400 eV": 59.72, "C_h_GW and Cr_sv_GW at 900 eV": 45.13}, "error_in_%": {"C and Cr at 400 eV": -8.4, "C and Cr_pv at 400 eV": 19.1, "C_h_GW and Cr_sv_GW at 900 eV": -10.0}}, {"distance_Å": 0.9, "all_electrons_eV": 24.2, "VASP_eV": {"C and Cr at 400 eV": 25.17, "C and Cr_pv at 400 eV": 29.74, "C_h_GW and Cr_sv_GW at 900 eV": 22.49}, "error_in_%": {"C and Cr at 400 eV": 4.0, "C and Cr_pv at 400 eV": 22.9, "C_h_GW and Cr_sv_GW at 900 eV": -7.0}}, {"distance_Å": 1.0, "all_electrons_eV": 9.809, "VASP_eV": {"C and Cr at 400 eV": 11.91, "C and Cr_pv at 400 eV": 13.02, "C_h_GW and Cr_sv_GW at 900 eV": 9.398}, "error_in_%": {"C and Cr at 400 eV": 21.4, "C and Cr_pv at 400 eV": 32.7, "C_h_GW and Cr_sv_GW at 900 eV": -4.2}}, {"distance_Å": 1.1, "all_electrons_eV": 1.631, "VASP_eV": {"C and Cr at 400 eV": 3.536, "C and Cr_pv at 400 eV": 3.658, "C_h_GW and Cr_sv_GW at 900 eV": 1.567}}, {"distance_Å": 1.2, "all_electrons_eV": -3.106, "VASP_eV": {"C and Cr at 400 eV": -1.708, "C and Cr_pv at 400 eV": -1.796, "C_h_GW and Cr_sv_GW at 900 eV": -3.105}}, {"distance_Å": 1.3, "all_electrons_eV": -5.782, "VASP_eV": {"C and Cr at 400 eV": -4.877, "C and Cr_pv at 400 eV": -4.983, "C_h_GW and Cr_sv_GW at 900 eV": -5.771}}, {"distance_Å": 1.4, "all_electrons_eV": -7.141, "VASP_eV": {"C and Cr at 400 eV": -6.614, "C and Cr_pv at 400 eV": -6.68, "C_h_GW and Cr_sv_GW at 900 eV": -7.123}}, {"distance_Å": 1.5, "all_electrons_eV": -7.64, "VASP_eV": {"C and Cr at 400 eV": -7.362, "C and Cr_pv at 400 eV": -7.367, "C_h_GW and Cr_sv_GW at 900 eV": -7.616}}, {"distance_Å": 1.6, "all_electrons_eV": -7.596, "VASP_eV": {"C and Cr at 400 eV": -7.462, "C and Cr_pv at 400 eV": -7.419, "C_h_GW and Cr_sv_GW at 900 eV": -7.568}}, {"distance_Å": 1.8, "all_electrons_eV": -6.704, "VASP_eV": {"C and Cr at 400 eV": -6.679, "C and Cr_pv at 400 eV": -6.605, "C_h_GW and Cr_sv_GW at 900 eV": -6.671}}]}, "run_times": ["a free atom's levels in PySCF, in r²SCAN and then Hartree–Fock, to choose its frozen core, 2 runs (1 atoms): 2 to 7 s each on 16 vCPUs (AMD EPYC).", "all-electron runs of a free atom in PySCF: a search of its configurations in r²SCAN, and then LDA, PBE0, ωB97M-V, Hartree–Fock, MP2 and CCSD(T), 2 runs (1 atoms): 6 to 78 s each on 16 vCPUs (AMD EPYC, Intel Xeon).", "all-electron runs of the pair at each distance in PySCF: a search of its configurations in r²SCAN, and then LDA, PBE0, ωB97M-V, Hartree–Fock, MP2 and CCSD(T) (2 atoms): 2,320 s on 16 vCPUs (AMD EPYC).", "a search of the pair's configurations, in all-electron Hartree–Fock in PySCF (2 atoms): 325 s on 16 vCPUs (Intel Xeon).", "all-electron runs of a free atom in PySCF, from each high-spin filling of its s and d orbitals: r²SCAN, LDA, PBE0, ωB97M-V, Hartree–Fock, MP2 and CCSD(T) (1 atoms): 167 s on 16 vCPUs (AMD EPYC).", "all-electron r²SCAN single points without spin in PySCF, of the pair and its atoms (2 atoms): 78 s on 16 vCPUs (AMD EPYC)."]}